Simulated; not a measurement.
{"formula": "CdS2", "space_group": "Pa-3", "property": "doping limits", "method": {"name": "r²SCAN supercells of the charged native defects, at one k-point, corrected for their size, and set against HSE06's band edges", "program": "VASP 6.6.1, with our DFT code for the band edges and the permittivity, and pydefect 0.10.1 for the correction", "known_error": "Where two crystals' limits differed by 0.75 eV or more, the one with the lower value had reached the higher measured carrier density in 26 of 26 p-type pairs, mostly against three oxides, and 36 of 47 n-type ones, and in wide gaps the limits can be too hopeful by 0.7 eV or more."}, "notes": ["A limit is the Fermi level at which the first of these native defects costs nothing, and says nothing of whether a dopant dissolves or is shallow.", "The remaining notes are on the crystal's structure and ground state.", "The gap in r²SCAN is typically 20 to 30% too narrow, by our tests."], "caution": "Some of these results are doubtful; see the notes after them.", "values": {"host_band_gap_eV": 2.2, "p_type_limit_above_valence_band_eV": -0.66, "n_type_limit_below_conduction_band_eV": 1.24, "growth_for_these_limits": "the only one that competing phases leave"}, "structure": {"cell": {"a": 6.346}, "sites": [["Cd", "4a", 0, 0, 0], ["S", "8c", 0.4054, 0.4054, 0.4054]], "relaxed_in": "r²SCAN", "starting_structure": "a calculated one from the Materials Project"}, "ground_state": {"method": "r²SCAN", "program": "our DFT code", "energy_above_hull_meV_per_atom": 51, "magnetic_order": "none"}, "notes_on_the_results": {"notes": ["The limits are from vacancies of Cd and S; the vacancy of a whole S₂ group; interstitial Cd and S; the antisites Cd on S and S on Cd. Net charges are in brackets, with any spin. The elements' usual charges are no guide here, so each is taken with its electrons paired at growing charges of both signs, up to one that is too great for it, and beyond 4 only as far as its ions' full charges lead. Unpaired electrons are tried where one of those states has a level for them. A listed state needn't be the defect's stable one anywhere in the gap, and at a high charge may include carriers that the host traps beside it. A defect that rebuilds its bonds in a way that wasn't calculated may cost less, which would make a limit too hopeful. No group was calculated as an interstitial. The supercell has 48 atoms, and its images lie 11.0 Å apart. There, at one mean-value k-point, away from Γ, VASP relaxed 61 defect structures with PBEsol, and then, with r²SCAN, each defect's best at each charge that it held. A relaxation stops, often at its first step in the second functional, once it is predicted to gain under 4 meV more in the first or 8 meV in the second, and that gain is counted. One that runs out of steps may have up to 50 meV left. The size correction (after Kumagai and Oba) uses a static permittivity of 13.0.", "Aligned by the mean electrostatic potential, HSE06's valence-band top lies 0.39 eV below r²SCAN's, and its conduction-band bottom 0.21 eV above r²SCAN's, whose gap is 1.59 eV with the supercell's settings. The chemical potentials are bounded by the crystal's competing phases, calculated in our DFT code with r²SCAN at 0 K. Any lower form of its own formula is ignored. These energies put the crystal 51 meV per atom above its competing phases of other formulas, so it is taken as level with them, which narrows the chemical potentials' range or fixes them. No growth is in equilibrium with so unstable a crystal. Its own atoms' chemical potentials are on average 0.05 eV higher than those that are used, and one element's may be many times that, which could shift a limit either way.", "p-type limit: −0.66 eV, counted from the valence-band top into the gap, and so inside the band. Only with the Fermi level there would the S₂ vacancy (2+) cost nothing. This is with chemical potentials, counted from the elements at 0 K, of −1.62 eV for Cd and 0.00 eV for S, in equilibrium with elemental S and solid CdS from the Materials Project.", "In that growth, with the Fermi level at the valence-band top, the formation energies, in the order in which the donors would pin it, are 1.31 eV for the S₂ vacancy (2+), 1.56 eV for S on Cd (2+), 1.94 eV for Cd on S (2+), 2.34 eV for interstitial Cd (2+) and 2.69 eV for Cd on S (+, spin 1/2). Around the S₂ vacancy (2+), its 6 nearest Cd (at first 3.17 Å away) move about 0.2 Å outwards, and its 6 nearest S (at first 3.69 Å away) move about 0.1 Å inwards, counted from where the group's middle was.", "n-type limit: 1.24 eV, counted from the conduction-band bottom into the gap. With the Fermi level there, the Cd vacancy (2−) costs nothing. This is in the same growth.", "In that growth, with the Fermi level at the conduction-band bottom, the formation energies, in the order in which the acceptors would pin it, are −2.48 eV for the Cd vacancy (2−), −2.08 eV for the S vacancy (4−), −1.01 eV for S on Cd (2−), −1.52 eV for S on Cd (4−), −1.00 eV for S on Cd (3−, spin 1/2), −1.17 eV for Cd on S (4−), −0.84 eV for the S vacancy (3−, spin 1/2), −0.55 eV for interstitial S (4−), −0.12 eV for the S₂ vacancy (4−), −0.04 eV for the S vacancy (2−), 0.01 eV for the S₂ vacancy (5−, spin 1/2), 0.61 eV for Cd on S (3−, spin 1/2), 1.08 eV for Cd on S (2−), 1.14 eV for interstitial S (2−), 1.22 eV for the S₂ vacancy (2−), 0.88 eV for the S vacancy (−, spin 1/2), 2.28 eV for interstitial Cd (2−), 2.35 eV for interstitial S (−, spin 1/2) and 2.48 eV for interstitial Cd (−, spin 1/2). Where a defect costs more at a greater charge, by these energies it never takes that charge with the Fermi level in the gap. For a lower form of interstitial Cd (2−), interstitial Cd (4−), a lower form of interstitial S (2−) and a lower form of S on Cd (4−) there is only a rough estimate from PBEsol, by which each would pin the Fermi level later. Around the Cd vacancy (2−), its 6 nearest S (at first 2.71 Å away) move about 0.05 Å inwards.", "The Cd vacancy (2+), the Cd vacancy (+), the S vacancy (2+), the S vacancy (+), the S₂ vacancy (4+), the S₂ vacancy (3+), interstitial Cd (4+), interstitial Cd (+), interstitial Cd (3+), interstitial S (2+), interstitial S (+), Cd on S (4+), Cd on S (3+), S on Cd (4+), S on Cd (+) and S on Cd (3+) are left out, since each doesn't hold that charge here, and takes electrons from the valence band or from distant atoms. The Cd vacancy (4−) and the Cd vacancy (3−) are left out, since each doesn't hold that charge here, and gives electrons to the conduction band or to distant atoms. Whether a defect holds a charge was tested only in PBEsol or r²SCAN, so a state that is left out might be held with the Fermi level between r²SCAN's band edge and HSE06's. The p-type limit lies beyond r²SCAN's own band edge, so such a state could pin the Fermi level sooner. A hole or an electron in a wide orbital that is made of a band's own states is taken to move with that band's edge from r²SCAN to HSE06. The formation energies above include that change, which is 0.21 eV for the S vacancy (−, spin 1/2)."]}, "run_times": {"this_property": ["Our DFT code, r²SCAN single point (12 atoms, 54 k-points): 6 s on 4 vCPUs (Intel Xeon).", "Our DFT code, HSE06 single point with band energies (12 atoms, 54 k-points, bands at 2 k-points): 40 s on 16 vCPUs (AMD EPYC).", "Our DFT code, r²SCAN single point with band energies (12 atoms, 5×5×5 k-mesh, bands at 4 k-points): 6 s on 4 vCPUs (AMD EPYC).", "Our DFT code, r²SCAN DFPT Γ-point phonons, permittivity and Born charges with their ground state (12 atoms, 54 k-points, further k-points of its own for the field's response): 17 s on 16 vCPUs (AMD EPYC).", "pydefect, finite-size charge corrections, 85 runs: 2 to 4 s each on 4 vCPUs (AMD EPYC), summing to 3.5 min.", "Its runs, timed or not, include those on the perfect crystal, and any on an element, but not those behind its hull of competing phases."]}}